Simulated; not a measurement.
{"formula": "Ta6Nb5Rh", "space_group": "Immm", "property": "plasma frequency and Fermi velocity", "method": {"name": "r²SCAN", "program": "The DFT code and BoltzTraP2 26.3.1", "known_error": "In our tests on 28 metals, its plasma frequencies missed the measured ones by 13% in the median and were mostly too high, most of all in the magnets Fe and FeSn, at 1.7 and 2.6 times the measured."}, "notes": ["BoltzTraP2 interpolated the bands from 3112 irreducible k-points. The sums over the Fermi surface are at 300 K, without spin–orbit coupling. The plasma frequency is Drude's, unscreened. All electrons are taken to have one mean free path λ, which isn't calculated. Correlations that make electrons heavier are left out."], "structure": {"cell": {"a": 4.672, "b": 6.555, "c": 13.76}, "sites": [["Ta", "4g", 0, 0.2529, 0], ["Ta", "8l", 0, 0.2488, 0.3346], ["Nb", "2b", 0, 0.5, 0.5], ["Nb", "4i", 0, 0, 0.1648], ["Nb", "4j", 0.5, 0, 0.3333], ["Rh", "2c", 0.5, 0.5, 0]], "relaxed_in": "r²SCAN", "starting_structure": "a calculated one from the Alexandria database"}, "values": {"plasma_frequency_eV": 5.97, "rms_fermi_velocity_1e5_m_per_s": 5.1, "resistivity_times_mean_free_path_1e-16_ohm_m2": 7.49, "lowest_plasma_frequency_eV": 5.35, "highest_plasma_frequency_eV": 6.88, "resistivity_times_mean_free_path_along_best_axis_1e-16_ohm_m2": 5.91, "resistivity_times_mean_free_path_along_worst_axis_1e-16_ohm_m2": 9.21}, "ground_state": {"method": "r²SCAN", "program": "dft", "energy_above_hull_meV_per_atom": 19, "magnetic_order": "none"}, "notes_on_the_results": {"notes": ["The plasma frequency is 6.88 eV along b, 5.57 along c and 5.35 along a, with a root mean square of 5.97. On their own k-mesh, these sums have 0.92 states per eV and atom at the Fermi level.", "The resistivity times λ is 5.91 × 10⁻¹⁶ Ω m² along b, 8.15 along c and 9.21 along a, with a harmonic mean of 7.49."]}, "run_times": {"this_property": ["r²SCAN single point with band energies, 12 runs (12 atoms, 192 k-points): from 8 s (bands at 66 k-points) to 42 s (bands at 1,037 k-points) on 16 vCPUs (AMD EPYC), summing to 5.0 min.", "BoltzTraP2, band interpolation and Boltzmann transport, 5 runs (12 atoms, 12 bands): from 7 s (66 irreducible k-points) to 69 s (3,112 irreducible k-points) on 4 vCPUs (AMD EPYC), summing to 1.7 min.", "Together these used 87 vCPU-minutes."]}}